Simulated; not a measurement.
{"series": "Core levels after adsorption of substituted benzenes on amorphous SiO₂ with 4.1 OH per nm²", "what_changes": "the substituent", "about": "These values are gathered from the members' own records, and the series may have further members that aren't given here. A pair of members is compared in the methods that have both. The methods disagree on it if two put it in opposite orders, each by more than any stated margin, and it's otherwise too close to tell if one is within that margin. Signs are counted likewise. A percentage is null where the mean size is within the margin. Agreement between methods doesn't show that they're right.", "quantities": [{"quantity": "shift of the named atom's line from the free molecule's, in eV", "methods_and_checks": ["Plane-wave PAW DFT in VASP 6.6.1, as the difference of total energies with and without a core hole, corrected on a surface for the hole's periodic images. Each functional takes the same structure, which r²SCAN+rVV10 in our DFT code relaxed, mostly from a learned potential's proposal. Each element's binding energies are tied to one measured line, so the functionals' agreement on their size shows little, and it's their changes between members that test them. The runs have a frozen core, and on our test molecules r²SCAN's 2p shifts of Al, Si, P and S were on average 6 to 7% larger than all-electron PySCF's, by up to 0.6 eV, and some metals' were off by as large a share or more. A small shift whose initial- and final-state parts nearly cancel can be off by a larger one. A member with unlike atoms of an element gives the sort that its note names. Unless the quantity names an element, that atom can be of another element from one member to the next, as the one that binds comes first. Outside metals each face has its own zero, its vacuum level, so a change of binding energy between faces includes that of their potentials, and spectra wouldn't show it as it stands. Members can differ in their site and coverage, and their own records have the known errors."], "members": [{"member": "aniline", "note": "1s of N in aniline (which has no bond to the surface), bonded to 2 H and C; counted from free aniline's N bonded to 2 H and C; its sort is unchecked against measurements", "r²SCAN": 0.02, "HSE06": 0.02, "PBEsol": -0.03}, {"member": "PhSH", "note": "2p3/2 of S in PhSH (which has no bond to the surface), bonded to H and C; counted from free PhSH's S bonded to H and C; its sort is unchecked against measurements", "r²SCAN": -0.32, "HSE06": -0.32, "PBEsol": -0.36}, {"member": "benzaldehyde", "note": "1s of O in benzaldehyde (which has no bond to the surface), bonded to C; counted from free benzaldehyde's O bonded to C; its sort is unchecked against measurements", "r²SCAN": 0.63, "HSE06": 0.59, "PBEsol": 0.6}], "agreement": {"margin": 0.1, "all methods": {"on_each_member's_sign": {"agree": 2, "disagree": 0, "too_close_to_tell": 1}, "on_each_pair's_order": {"agree": 3, "disagree": 0}}, "HSE06 against r²SCAN": {"on_each_member's_sign": {"agree": 2, "disagree": 0, "too_close_to_tell": 1}, "on_each_pair's_order": {"agree": 3, "disagree": 0}, "mean_difference": -0.0133, "mean_absolute_difference_as_percent_of_the_mean_size": 4.1, "mean_absolute_difference_in_changes_between_members_as_percent_of_their_mean_size": 4.2}, "PBEsol against r²SCAN": {"on_each_member's_sign": {"agree": 2, "disagree": 0, "too_close_to_tell": 1}, "on_each_pair's_order": {"agree": 3, "disagree": 0}, "mean_difference": -0.04, "mean_absolute_difference_as_percent_of_the_mean_size": 12.4, "mean_absolute_difference_in_changes_between_members_as_percent_of_their_mean_size": 2.1}}}, {"quantity": "C 1s binding energy from the clean face's vacuum level, in eV", "methods_and_checks": ["Plane-wave PAW DFT in VASP 6.6.1, as the difference of total energies with and without a core hole, corrected on a surface for the hole's periodic images. Each functional takes the same structure, which r²SCAN+rVV10 in our DFT code relaxed, mostly from a learned potential's proposal. Each element's binding energies are tied to one measured line, so the functionals' agreement on their size shows little, and it's their changes between members that test them. The runs have a frozen core, and on our test molecules r²SCAN's 2p shifts of Al, Si, P and S were on average 6 to 7% larger than all-electron PySCF's, by up to 0.6 eV, and some metals' were off by as large a share or more. A small shift whose initial- and final-state parts nearly cancel can be off by a larger one. A member with unlike atoms of an element gives the sort that its note names. Unless the quantity names an element, that atom can be of another element from one member to the next, as the one that binds comes first. Outside metals each face has its own zero, its vacuum level, so a change of binding energy between faces includes that of their potentials, and spectra wouldn't show it as it stands. Members can differ in their site and coverage, and their own records have the known errors."], "members": [{"member": "aniline", "note": "1s of C in aniline (which has no bond to the surface), bonded to 2 C and N; its sort is unchecked against measurements", "r²SCAN": 291.22, "HSE06": 291.27, "PBEsol": 291.24}, {"member": "PhSH", "note": "1s of C in PhSH (which has no bond to the surface), bonded to 2 C and S; its sort is unchecked against measurements", "r²SCAN": 290.6, "HSE06": 290.64, "PBEsol": 290.64}, {"member": "benzaldehyde", "note": "1s of C in benzaldehyde (which has no bond to the surface), bonded to H, O and C; its sort is unchecked against measurements", "r²SCAN": 293.22, "HSE06": 293.44, "PBEsol": 293.1}], "agreement": {"margin": 0.1, "all methods": {"on_each_member's_sign": {"agree": 3, "disagree": 0}, "on_each_pair's_order": {"agree": 3, "disagree": 0}}, "HSE06 against r²SCAN": {"on_each_member's_sign": {"agree": 3, "disagree": 0}, "on_each_pair's_order": {"agree": 3, "disagree": 0}, "mean_difference": 0.103, "mean_absolute_difference_as_percent_of_the_mean_size": 0.0, "mean_absolute_difference_in_changes_between_members_as_percent_of_their_mean_size": 6.9}, "PBEsol against r²SCAN": {"on_each_member's_sign": {"agree": 3, "disagree": 0}, "on_each_pair's_order": {"agree": 3, "disagree": 0}, "mean_difference": -0.02, "mean_absolute_difference_as_percent_of_the_mean_size": 0.0, "mean_absolute_difference_in_changes_between_members_as_percent_of_their_mean_size": 6.1}}}]}